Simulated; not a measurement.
{"formula": "Ba2NiZrS5", "space_group": "Cmc2_1", "property": "orbital make-up of the electronic states", "method": {"name": "r²SCAN+rVV10, with Löwdin's projections of the states", "program": "our DFT code", "known_error": "In our tests on 61 crystals, our DFT code and VASP agreed within 0.05 eV on a centre and 1 point on a share nine times in ten, but another choice of orbitals often changes a share by 10 to 60% of itself, and typically moves a centre by 0.1 eV, or by 0.3 for an early metal's d and 0.7 for a metal's p."}, "notes": ["Our DFT code projects the states on free atoms' orbitals, made orthogonal by Löwdin's method, and our own script averages over energy, so counts and shares are approximate.", "A shell's centre is the mean energy of the middle 80% of its filled states, over all its element's atoms, and its marks are the means around their 10% and 90% points. Its count includes its share of the bonds, so a formally empty shell has one too.", "Energies are from the valence-band top, and states are counted down to −12 eV, or −17 for Ba 5p, Zr 4d and S 3p. A shell may have gaps between its marks, so its centre is a mean and needn't be a level. Weight in a distant band can pull a mark far out, and the centre too.", "The shares of the highest filled and the lowest empty state are means over any states that are degenerate with them. Those within 0.3 eV can differ, since a flatter band nearby can outweigh that state.", "The rest of the states lies in shells that aren't named, such as most elements' outer s, or in no orbital, as between the atoms. Most metals' empty p shells aren't projected on, so their neighbours' counts and shares take in part of that weight.", "The empty d shell of Ba is projected on for the shares, and not for the counts.", "The d shell of Ba is wide enough to take in part of the neighbours' states, so its weight in the filled states can be too high.", "These states are calculated without spin–orbit coupling, which would split Ba 5p.", "The remaining notes are on the crystal's structure and ground state.", "r²SCAN's large moments can open a gap in a chalcogenide or pnictide of Fe, Co or Ni that is really a metal, as FeSe is, though a real gap may also be over twice as wide.", "r²SCAN+rVV10 can choose the wrong magnetic order, or give one to a crystal that really has none."], "structure": {"cell": {"a": 4.028, "b": 17.356, "c": 12.574}, "sites": [["Ba", "4a", 0, 0.1223, 0], ["Ba", "4a", 0, 0.1184, 0.364], ["Ni", "4a", 0, 0.4375, 0.1098], ["Zr", "4a", 0, 0.1964, 0.6922], ["S", "4a", 0, 0.0466, 0.6879], ["S", "4a", 0, 0.3019, 0.3254], ["S", "4a", 0, 0.3101, 0.053], ["S", "4a", 0, 0.3392, 0.6825], ["S", "4a", 0, 0.4972, 0.9505]], "relaxed_in": "r²SCAN+rVV10", "starting_structure": "a calculated one from the Alexandria database"}, "values": {"filled_shells": {"Ba 5p": {"electrons_per_atom": 6.0, "centre_eV": -12.58, "lower_mark_eV": -13.6, "upper_mark_eV": -11.3}, "Ni 3d": {"electrons_per_atom": 8.4, "centre_eV": -2.87, "lower_mark_eV": -4.7, "upper_mark_eV": -1.0}, "Zr 4d": {"electrons_per_atom": 2.6, "centre_eV": null, "lower_mark_eV": null, "upper_mark_eV": -2.1}, "S 3p": {"electrons_per_atom": 5.0, "centre_eV": -2.85, "lower_mark_eV": -4.7, "upper_mark_eV": -1.2}}, "shares_within_0.3_eV_of_the_valence_band_top_percent": {"S 3p": 52, "Ni 3d": 37, "Zr 4d": 4, "Ba 5d": 3, "the rest": 3}, "shares_within_0.3_eV_of_the_conduction_band_bottom_percent": {"Ni 3d": 48, "S 3p": 21, "Zr 4d": 20, "Ba 5d": 6, "the rest": 6}, "shares_of_the_highest_filled_state_percent": {"S 3p": 59, "Ni 3d": 34, "Ba 5d": 2, "Zr 4d": 2, "the rest": 2}, "shares_of_the_lowest_empty_state_percent": {"Zr 4d": 62, "Ba 5d": 20, "S 3p": 7, "Ni 3d": 1, "the rest": 11}}, "ground_state": {"method": "r²SCAN+rVV10", "program": "our DFT code", "energy_above_hull_meV_per_atom": 55, "magnetic_order": "antiferromagnetic"}, "notes_on_the_results": {"notes": ["Part of Zr 4d lies far down, among the s bands, which pull its lower mark down to −10.7 eV, and can pull its centre too, which comes out at −4.06 eV, so neither is given as a value.", "The highest energy at which Ba 5p holds most of the states is −11.96 eV, with no empty range between that and the next filled states."]}, "run_times": {"this_property": ["Our DFT code, r²SCAN+rVV10 single point with density of states, 2 runs (36 atoms, 48 k-points, 245-point k-mesh for the density of states, spin-polarised): 7.8 to 8.5 min each on 16 vCPUs (AMD EPYC).", "Of these, the runs added for the analysis of the shells (methods run: r²SCAN+rVV10) used 2.1 vCPU-hours.", "Of these, the runs added for the analysis of the band edges (methods run: r²SCAN+rVV10) used 2.3 vCPU-hours.", "A calculation may also rest on runs that weren't added for it."]}}